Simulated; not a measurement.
{"material": "amorphous SiO₂/largely crystalline HfO₂ with an oxide layer of Sc, at 10.9×10¹⁴ cations/cm²", "family": "thinner and thicker dipole layers between amorphous silica and largely crystalline hafnia", "design": {"dopant": "Sc", "codopant": null, "share": 50, "cations": 12}, "added_cations_1e14_per_cm2": {"Sc": 10.88}, "method": "Learned potentials made this structure. NEP89 quenched the two films, and PET-MAD relaxed them, and then, with every mass set to 25 u, melted the middle of the stack at 5000 K, held it at 3200 K for 4.5 ps, cooled it to 1400 K in 9 ps and then to 100 K, and relaxed it. r²SCAN at 500 eV (PAW, Γ point, dipole correction) then relaxed it for up to 12 steps, towards 0.12 eV/Å. Atoms tagged 0 stayed where the potentials put them, and those tagged 2 moved as one body. The undoped stacks' and crystalline oxides' values were calculated beforehand in the DFT code, with the same PAW files. A threshold shift is the vacuum step of a blank, which is the same stack with a layer of HfO₂, less this stack's. The blank's layer has as many cations as this one. What HSE06 adds to the blank is taken from a blank with eight. No cell was tested for whether bonds still join the silica to the hafnia.", "check_against_measurements": "At this dose the method failed its check. With La, Al and Y, mean shifts from the blank were 0.37 V off, where predicting no shift gives 0.29, though the three came out in the measured order. From the stack with no layer, which wasn't the check's zero, they were 0.20 V off. The measured values were interpolated or scaled from other doses, and the other elements and quantities are unchecked at this one. Measured with Sc alone, in other stacks: −0.05 V for a whole film of its oxide, with fixed charge taken out (Adachi et al., ECS Transactions 11(4), 157, 2007).", "limits": "There is no silicon channel, gate metal or fixed charge, and the layer was put at the interface by hand. The potentials have no explicit long-range electrostatics. PET-MAD's energies favour large dipoles more than r²SCAN's do, so it probably exaggerates differences between layers. The slab's free faces can set its gap. The melt's height is fixed by an assumed volume for each oxide, which the added thickness mostly repeats.", "note": "This is one small glass. Its step scatters from glass to glass by 0.6 to 1.2 V, depending on the layer, so only the mean of many is a prediction. A state's shares are as the DFT code divides it among the atoms, and another division would give other shares.", "zero_of_the_shifts": "The blank only adds HfO₂ to HfO₂, which should shift nothing, yet its vacuum step lies 0.41 ± 0.05 V from that of the stack with no layer, for an unknown cause. So the zero of these shifts is unsure by about that much, and those from the blank were mostly more negative than the measured ones. This layer's mean shift is negative from the blank and positive from the stack with no layer, so the calculation doesn't show which way it moves a threshold.", "threshold_shift_of_all_cells_V": {"mean": -0.152, "standard_error": 0.078, "cells": 127, "mean_from_the_stack_with_no_layer": 0.263}, "r2SCAN": {"vacuum_step_hafnia_less_silica_eV": -1.742, "slab_gap_eV": 3.661, "highest_filled_state_shares": {"O": 0.95, "Si": 0.03, "Hf": 0.0, "Sc": 0.01}, "lowest_empty_state_shares": {"O": 0.4, "Si": 0.0, "Hf": 0.51, "Sc": 0.09}, "threshold_shift_V": 1.181, "largest_force_left_eV_per_angstrom": 0.119, "dopants": {"Sc": {"effective_coordination_number": 5.0, "oxygen_bond_angstrom": 2.08, "share_of_its_oxygens_on_Si": 0.43, "share_of_its_oxygens_on_Hf": 0.49}}, "Si_O_Si_bridges": 40, "oxygens_on_one_Si": 16, "O_O_bonds": 0}, "structure_from_the_learned_potentials": {"cell_angstrom": [10.5, 10.5, 30.0], "elements": "O O Si Si Si O O O Si O O Si O O Si O Si O Si Si O O O O O Si O Si O O O O Si O Si Si O O Si O O O O Si O O O O O O Si O O Si O O O O O O Si O Si O Si Si O O O Si Si O O O O O O O Hf O O Hf O Hf O Hf Hf O Hf O Hf Hf O O Hf O O O Hf O O O O O O Hf O O Hf O O Hf O O Hf O Hf O Hf O Hf Hf Hf O Hf O Hf O O O Hf O O O O O O O O O Hf O O Hf O Sc O Sc Sc O O Sc Sc O O O O O Sc O O O O Sc Sc O O O Sc Sc O Sc Sc O", "tags": "111000111001100110111010000111100000001000100111101011110011111010111000221111211121221112211211222122211221112111112111122122111212121122111112111111111111111111111111111111", "positions_angstrom": [[5.087, 8.868, 10.752], [9.8, 0.607, 10.757], [1.175, 6.828, 11.026], [5.177, 0.056, 6.895], [10.236, 8.836, 7.281], [8.065, 0.122, 8.594], [5.217, 5.212, 13.206], [0.956, 0.258, 12.884], [5.77, 4.065, 12.165], [1.141, 4.42, 7.675], [4.697, 5.555, 5.714], [10.207, 1.102, 12.255], [2.625, 9.07, 14.123], [2.021, 5.082, 5.31], [1.091, 3.98, 6.108], [2.276, 7.886, 11.46], [5.459, 1.211, 12.469], [6.965, 6.523, 6.858], [9.096, 10.059, 9.726], [4.648, 4.096, 9.28], [1.177, 6.342, 9.469], [5.476, 10.496, 8.458], [8.169, 6.767, 9.273], [4.266, 1.364, 6.496], [8.49, 2.088, 6.865], [3.159, 6.142, 5.84], [2.283, 10.496, 5.524], [5.107, 10.288, 10.029], [4.735, 2.866, 15.704], [2.034, 2.434, 10.456], [3.212, 4.838, 9.459], [9.384, 10.019, 6.485], [2.674, 8.983, 6.038], [4.204, 9.258, 6.616], [2.622, 1.268, 6.508], [8.585, 3.684, 6.522], [8.774, 4.814, 7.702], [2.877, 6.382, 7.428], [2.924, 1.603, 9.434], [6.706, 0.15, 6.289], [2.934, 7.616, 5.156], [1.292, 8.655, 6.87], [9.306, 8.1, 13.525], [8.154, 0.487, 7.016], [1.854, 2.555, 5.93], [8.239, 9.019, 10.621], [4.233, 2.551, 9.033], [7.231, 6.895, 19.224], [4.904, 7.781, 13.792], [9.471, 7.399, 7.088], [5.716, 6.445, 14.165], [7.084, 4.106, 5.931], [7.296, 3.736, 12.452], [9.63, 8.602, 15.047], [5.478, 4.435, 10.624], [7.833, 6.675, 11.862], [10.009, 3.853, 5.675], [5.543, 4.683, 8.078], [2.281, 0.93, 15.228], [10.147, 7.344, 11.105], [8.565, 6.653, 13.313], [4.199, 0.296, 12.944], [1.601, 10.299, 14.308], [2.164, 1.002, 8.068], [8.602, 7.446, 10.66], [2.068, 5.464, 8.491], [8.975, 1.15, 13.312], [3.55, 0.305, 10.17], [4.822, 2.746, 12.43], [8.352, 6.4, 7.721], [6.032, 5.204, 6.605], [10.206, 9.215, 8.862], [9.243, 3.258, 23.199], [1.737, 10.119, 22.58], [6.982, 0.982, 20.153], [5.119, 9.202, 19.899], [10.289, 7.192, 15.575], [1.888, 6.544, 18.893], [3.18, 8.519, 23.029], [7.529, 8.903, 21.081], [7.44, 4.439, 21.085], [0.794, 10.092, 17.505], [9.822, 8.603, 24.844], [5.73, 3.672, 21.865], [1.768, 1.524, 24.505], [2.949, 1.483, 22.842], [8.812, 8.462, 19.416], [4.574, 6.486, 19.457], [3.25, 1.669, 19.581], [3.997, 3.301, 22.995], [8.554, 1.34, 22.994], [0.494, 10.492, 20.961], [10.494, 8.533, 20.748], [6.678, 4.675, 23.739], [5.928, 10.483, 21.74], [9.377, 3.132, 19.052], [9.634, 6.953, 22.958], [7.08, 7.666, 24.77], [5.805, 6.539, 23.818], [7.631, 9.646, 18.248], [9.748, 10.094, 22.704], [1.372, 3.475, 22.705], [1.849, 8.571, 24.659], [4.524, 3.468, 20.037], [4.557, 1.2, 18.165], [0.494, 6.845, 24.419], [1.591, 6.735, 22.72], [9.785, 1.673, 21.26], [5.916, 7.389, 20.811], [2.175, 5.016, 21.03], [1.76, 4.95, 24.728], [10.044, 3.371, 16.837], [1.815, 1.658, 21.129], [6.022, 0.801, 11.008], [8.35, 1.22, 18.816], [6.752, 4.439, 18.184], [8.588, 5.163, 22.96], [9.234, 5.129, 17.426], [0.526, 3.302, 20.764], [5.07, 10.071, 15.955], [0.895, 6.744, 20.754], [2.891, 5.096, 23.02], [0.38, 3.307, 24.399], [2.733, 8.072, 21.015], [8.25, 8.462, 23.365], [9.764, 1.342, 24.687], [5.727, 9.983, 17.849], [10.008, 4.992, 21.182], [6.645, 1.981, 22.499], [7.247, 10.256, 23.363], [3.27, 4.908, 19.319], [9.784, 5.133, 24.74], [10.272, 1.362, 17.23], [5.264, 8.311, 22.582], [7.285, 6.777, 22.334], [4.887, 5.645, 21.965], [3.81, 6.686, 24.08], [4.176, 10.443, 23.267], [9.763, 6.592, 19.363], [9.798, 10.408, 19.299], [8.374, 5.013, 19.326], [10.199, 8.49, 17.777], [7.114, 1.492, 17.196], [0.556, 10.192, 24.293], [5.237, 6.029, 15.675], [3.579, 4.613, 15.47], [1.33, 5.538, 12.044], [3.72, 8.187, 15.654], [5.571, 2.922, 17.483], [6.342, 1.172, 13.854], [0.369, 9.721, 15.275], [1.098, 5.695, 14.324], [1.904, 3.618, 12.029], [2.638, 6.475, 15.327], [0.979, 4.601, 16.251], [8.385, 9.509, 15.513], [9.55, 5.381, 13.585], [1.964, 10.485, 19.236], [4.297, 1.046, 14.944], [4.316, 1.147, 21.139], [7.314, 6.546, 14.341], [2.329, 4.08, 13.961], [2.449, 8.914, 17.2], [8.941, 3.406, 13.37], [3.813, 8.784, 12.285], [4.936, 8.098, 17.517], [8.857, 2.913, 15.327], [0.078, 2.721, 12.29], [3.303, 8.272, 19.031], [0.262, 6.483, 17.381], [1.88, 3.251, 19.129], [5.7, 6.159, 17.699], [7.925, 0.895, 15.056], [4.102, 4.644, 17.517]]}, "structure_after_r2SCAN": {"cell_angstrom": [10.5, 10.5, 30.0], "elements": "O O Si Si Si O O O Si O O Si O O Si O Si O Si Si O O O O O Si O Si O O O O Si O Si Si O O Si O O O O Si O O O O O O Si O O Si O O O O O O Si O Si O Si Si O O O Si Si O O O O O O O Hf O O Hf O Hf O Hf Hf O Hf O Hf Hf O O Hf O O O Hf O O O O O O Hf O O Hf O O Hf O O Hf O Hf O Hf O Hf Hf Hf O Hf O Hf O O O Hf O O O O O O O O O Hf O O Hf O Sc O Sc Sc O O Sc Sc O O O O O Sc O O O O Sc Sc O O O Sc Sc O Sc Sc O", "tags": "111000111001100110111010000111100000001000100111101011110011111010111000221111211121221112211211222122211221112111112111122122111212121122111112111111111111111111111111111111", "positions_angstrom": [[4.924, 8.771, 10.692], [9.645, 0.559, 10.741], [1.004, 6.706, 11.019], [5.177, 0.056, 6.895], [10.236, 8.836, 7.281], [8.065, 0.122, 8.594], [4.816, 4.964, 13.24], [0.633, 0.046, 12.864], [5.483, 3.881, 12.174], [1.141, 4.42, 7.675], [4.697, 5.555, 5.714], [9.926, 0.951, 12.274], [2.313, 8.9, 14.081], [2.021, 5.082, 5.31], [1.091, 3.98, 6.108], [2.095, 7.775, 11.438], [5.226, 1.036, 12.477], [6.965, 6.523, 6.858], [9.035, 9.982, 9.707], [4.615, 4.09, 9.255], [1.096, 6.274, 9.456], [5.476, 10.496, 8.458], [8.065, 6.752, 9.237], [4.266, 1.364, 6.496], [8.49, 2.088, 6.865], [3.159, 6.142, 5.84], [2.283, 10.496, 5.524], [5.026, 10.213, 10.006], [4.308, 2.53, 15.599], [1.921, 2.398, 10.405], [3.198, 4.851, 9.457], [9.384, 10.019, 6.485], [2.674, 8.983, 6.038], [4.204, 9.258, 6.616], [2.622, 1.268, 6.508], [8.585, 3.684, 6.522], [8.774, 4.814, 7.702], [2.877, 6.382, 7.428], [2.889, 1.601, 9.422], [6.706, 0.15, 6.289], [2.934, 7.616, 5.156], [1.292, 8.655, 6.87], [8.95, 7.874, 13.419], [8.154, 0.487, 7.016], [1.854, 2.555, 5.93], [8.145, 8.956, 10.591], [4.18, 2.553, 9.016], [6.478, 6.466, 19.159], [4.578, 7.554, 13.786], [9.471, 7.399, 7.088], [5.388, 6.225, 14.151], [7.084, 4.106, 5.931], [6.981, 3.578, 12.571], [9.237, 8.335, 14.94], [5.385, 4.356, 10.649], [7.592, 6.522, 11.728], [10.009, 3.853, 5.675], [5.543, 4.683, 8.078], [1.877, 0.729, 15.187], [9.981, 7.219, 11.1], [8.242, 6.412, 13.2], [3.952, 0.096, 12.878], [1.233, 10.071, 14.289], [2.164, 1.002, 8.068], [8.451, 7.374, 10.646], [2.068, 5.464, 8.491], [8.674, 0.96, 13.303], [3.5, 0.296, 10.145], [4.555, 2.55, 12.37], [8.352, 6.4, 7.721], [6.032, 5.204, 6.605], [10.206, 9.215, 8.862], [8.432, 2.798, 23.082], [0.926, 9.658, 22.464], [6.105, 0.493, 19.903], [4.337, 8.776, 19.868], [9.882, 6.921, 15.475], [1.125, 6.14, 18.758], [2.369, 8.059, 22.912], [6.752, 8.463, 20.988], [6.639, 3.973, 20.986], [0.087, 9.66, 17.441], [9.011, 8.142, 24.727], [4.9, 3.208, 21.71], [0.957, 1.063, 24.388], [2.138, 1.022, 22.726], [8.06, 8.029, 19.329], [3.778, 6.035, 19.375], [2.48, 1.257, 19.45], [3.186, 2.84, 22.878], [7.744, 0.879, 22.878], [-0.295, 10.057, 20.856], [9.724, 8.097, 20.665], [5.868, 4.214, 23.623], [5.109, 10.027, 21.622], [8.684, 2.701, 19.009], [8.823, 6.492, 22.841], [6.27, 7.205, 24.654], [4.994, 6.078, 23.702], [6.934, 9.2, 18.116], [8.937, 9.633, 22.587], [0.562, 3.014, 22.589], [1.038, 8.11, 24.542], [3.694, 3.062, 19.87], [3.812, 0.822, 18.062], [-0.317, 6.385, 24.302], [0.78, 6.274, 22.604], [8.969, 1.22, 21.149], [5.121, 6.931, 20.72], [1.396, 4.545, 20.857], [0.949, 4.489, 24.612], [9.56, 3.007, 16.889], [1.022, 1.248, 20.996], [5.921, 0.656, 11.069], [7.631, 0.812, 18.734], [6.047, 4.035, 18.16], [7.777, 4.702, 22.843], [8.563, 4.677, 17.389], [-0.258, 2.87, 20.63], [4.527, 9.684, 15.951], [0.136, 6.313, 20.636], [2.08, 4.635, 22.903], [-0.431, 2.847, 24.283], [1.94, 7.624, 20.915], [7.439, 8.001, 23.248], [8.953, 0.882, 24.57], [5.038, 9.61, 17.874], [9.21, 4.539, 21.085], [5.85, 1.506, 22.305], [6.436, 9.795, 23.246], [2.445, 4.492, 19.053], [8.973, 4.672, 24.623], [9.558, 0.922, 17.13], [4.454, 7.85, 22.465], [6.478, 6.323, 22.223], [4.092, 5.181, 21.866], [2.999, 6.225, 23.964], [3.365, 9.982, 23.15], [9.004, 6.17, 19.293], [9.046, 9.977, 19.206], [7.647, 4.583, 19.268], [9.499, 8.066, 17.723], [6.489, 1.153, 17.118], [-0.255, 9.732, 24.176], [4.94, 5.755, 15.648], [3.363, 4.313, 15.203], [1.12, 5.418, 12.042], [3.237, 7.905, 15.603], [4.912, 2.528, 17.448], [6.018, 0.962, 13.907], [-0.016, 9.437, 15.197], [0.726, 5.419, 14.313], [1.577, 3.467, 11.979], [2.31, 6.142, 15.222], [0.344, 4.369, 16.237], [8.019, 9.233, 15.462], [9.233, 5.154, 13.482], [1.22, 10.037, 19.174], [3.894, 0.693, 14.88], [3.52, 0.75, 21.034], [6.986, 6.294, 14.217], [1.922, 3.789, 13.943], [1.795, 8.548, 17.124], [8.629, 3.177, 13.411], [3.643, 8.617, 12.223], [4.246, 7.721, 17.515], [8.432, 2.638, 15.337], [-0.201, 2.56, 12.326], [2.561, 7.861, 18.916], [-0.468, 6.09, 17.282], [1.057, 2.813, 18.899], [5.025, 5.775, 17.675], [7.606, 0.658, 15.081], [3.469, 4.293, 17.339]]}, "run_times": ["melt and quench of 2 cells with the learned potential PET-MAD, 64 runs (174 atoms): 2,165 to 7,647 s each on 4 vCPUs (AMD EPYC, Intel Xeon).", "r²SCAN relaxation, 128 runs (174 atoms): 92 to 1,336 s each on 16 vCPUs (AMD EPYC, Intel Xeon).", "HSE06 single point, 4 runs (174 atoms): 486 to 856 s each on 16 vCPUs (AMD EPYC, Intel Xeon)."]}